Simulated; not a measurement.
{"formula": "KLiPuCl5", "space_group": "C2/c", "property": "electric field gradients and quadrupole couplings", "method": {"name": "r²SCAN+U (U = 1 eV on Pu)", "program": "dft", "known_error": "In our tests on 74 crystals, none a known magnet or with a U, 83 quadrupole couplings lay typically 10% from the measured ones, but small ones can be far off, and in four salts with nearly degenerate d orbitals Fe's Mössbauer splittings were mostly 1.6 to 3 times too large."}, "notes": ["The gradients are for atoms at rest. Vzz is the tensor's principal value of largest size. A coupling is the size of eQVzz/h, for the isotope's tabulated quadrupole moment Q (Stone, IAEA, INDC(NDS)-0833, 2021). A site's number counts its element's sites in the structure's order.", "Spin–orbit coupling is left out, which can move the gradients at and beside Pu. In our tests it moved some heavy elements' by next to nothing, and Bi's in Bi₂Se₃ by over half.", "The gradients are those of the magnetic state, whose order, uneven filling of the orbitals or slight distortion can give a site a gradient or an asymmetry that the structure's symmetry forbids. Where it makes a site's atoms differ, the largest is given. An NQR line leaves out the hyperfine field of that order, which would split it.", "The remaining notes are on the crystal's structure and ground state.", "With spin–orbit coupling a gap in r²SCAN+U is usually too narrow, so it needn't be nearer the real one than the gap without.", "r²SCAN+U can choose the wrong magnetic order, or give one to a crystal that really has none."], "caution": "The crystal's structure or ground state is in some doubt; see the notes after the results.", "values": {"sites": {"K": {"Vzz_1e21_V_per_m2": 2.22, "asymmetry": 0.18, "isotope": "39K", "quadrupole_coupling_size_MHz": 3.24, "highest_NQR_line_MHz": 1.63}, "Li": {"Vzz_1e21_V_per_m2": 0.028, "asymmetry": 0.28, "isotope": "7Li", "quadrupole_coupling_size_MHz": 0.027, "highest_NQR_line_MHz": 0.014}, "Pu": {"Vzz_1e21_V_per_m2": null}, "Cl1": {"Vzz_1e21_V_per_m2": 4.14, "asymmetry": 0.8, "Vzz_axis": "along c", "isotope": "35Cl", "quadrupole_coupling_size_MHz": 8.18, "highest_NQR_line_MHz": 4.5}, "Cl2": {"Vzz_1e21_V_per_m2": 3.84, "asymmetry": 0.28, "Vzz_axis": "at 41° to its shortest bond (to Li)", "isotope": "35Cl", "quadrupole_coupling_size_MHz": 7.6, "highest_NQR_line_MHz": 3.85}, "Cl3": {"Vzz_1e21_V_per_m2": 4.2, "asymmetry": 0.13, "Vzz_axis": "at 34° to its shortest bond (to Li)", "isotope": "35Cl", "quadrupole_coupling_size_MHz": 8.3, "highest_NQR_line_MHz": 4.16}}}, "structure": {"cell": {"a": 8.782, "b": 12.032, "c": 9.999, "beta": 112.89}, "sites": [["K", "4e", 0, 0.3568, 0.25], ["Li", "4e", 0, 0.6895, 0.25], ["Pu", "4a", 0, 0, 0], ["Cl", "4e", 0, 0.097, 0.25], ["Cl", "8f", 0.1223, 0.1991, 0.624], ["Cl", "8f", 0.183, 0.4326, 0.932]], "relaxed_in": "r²SCAN+U (U = 1 eV on Pu)", "starting_structure": "a calculated one from the Alexandria database"}, "ground_state": {"method": "r²SCAN+U", "program": "dft", "energy_above_hull_meV_per_atom": 42, "magnetic_order": "ferromagnetic", "kind_of_order_is_decided_in_this_method": false}, "notes_on_the_results": {"notes": ["In 10²¹ V/m², Vzz comes out as +17.1 (asymmetry 0.17) at Pu. That isn't given as a value, since the f shell may be partly filled, and this calculation can't be relied on for which of its orbitals are filled.", "By Löwdin's projections, Cl1's p orbital along the axis of Vzz holds 1.76 electrons, and the two across it 1.84 each on average; Cl2's p orbital along the axis of Vzz holds 1.81 electrons, and the two across it 1.89 each on average; Cl3's p orbital along the axis of Vzz holds 1.80 electrons, and the two across it 1.89 each on average. These counts move charge from anions to cations, so they compare only between sites with like neighbours, and to about 0.03 electron. In our tests an imbalance of under 0.2 electron followed the gradient poorly.", "The remaining notes are on the crystal's structure and ground state.", "The ground state's moments on plutonium are the spins alone, without the orbital moments that spin–orbit coupling brings. The real moments on plutonium, and their order, may be quite different, or they may vanish.", "The magnetic order is undecided, since the lowest states are too close to rank with confidence.", "The electrons with a U may settle in several states, and this is the lowest that a search found in this cell."]}, "run_times": {"this_property": ["r²SCAN+U single point with electric field gradients (16 atoms, 96 k-points, spin-polarised): 75 s on 16 vCPUs (Intel Xeon).", "r²SCAN+U single point (16 atoms, 96 k-points, spin-polarised): 52 s on 16 vCPUs (AMD EPYC).", "Together these used 34 vCPU-minutes."]}}